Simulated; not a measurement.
{"formula": "Rb3VO3Se", "space_group": "P2_1/m", "property": "spin–orbit splittings at the band edges", "method": {"name": "r²SCAN with spin–orbit coupling", "program": "dft", "known_error": "In our tests on 11 semiconductors with no atom heavier than tellurium, r²SCAN's split-off energies were typically 5% under the measured ones (in Carrier and Wei, arXiv:cond-mat/0403409), while its gaps are usually too narrow, and its spin splittings have had only one test against measurement (Sakano et al., arXiv:1205.3005)."}, "notes": ["The bands, and so the gap, were made self-consistent with spin–orbit coupling, with no atom moved.", "The crystal has an inversion, which with time reversal keeps every level twofold, so no band's spins are split.", "Coordinates of k are in the reciprocal axes of the conventional cell.", "The remaining notes are on the crystal's structure and ground state.", "In a chromate or an alkali metal's vanadate, the gap in r²SCAN can be too wide, as four were by 15 to 23% in our tests."], "structure": {"cell": {"a": 6.908, "b": 6.125, "c": 9.35, "beta": 102.79}, "sites": [["Rb", "2e", 0.175, 0.25, 0.0332], ["Rb", "2e", 0.2557, 0.25, 0.4997], ["Rb", "2e", 0.7182, 0.25, 0.2326], ["V", "2e", 0.8118, 0.25, 0.7054], ["O", "2e", 0.6971, 0.25, 0.5262], ["O", "4f", 0.0473, 0.5243, 0.2515], ["Se", "2e", 0.5693, 0.25, 0.8509]], "relaxed_in": "r²SCAN", "starting_structure": "a guess, made by putting other elements into another crystal's structure, and relaxing or resizing it with learned potentials"}, "values": {"r²SCAN_gap_without_the_coupling_eV": 3.14, "r²SCAN_gap_with_the_coupling_eV": 3.11, "valence_top_at": "zone-boundary point k = (0, 0, 0.5)", "conduction_bottom_at": "Γ", "valence_spin_splitting_meV": 0, "valence_spin_splitting_coefficient_α_eV_Å": 0, "conduction_spin_splitting_meV": 0, "conduction_spin_splitting_coefficient_α_eV_Å": 0}, "ground_state": {"method": "r²SCAN", "program": "dft", "energy_above_hull_meV_per_atom": 0, "magnetic_order": "none"}, "notes_on_the_results": {"notes": ["Without the coupling, neither edge is a threefold level that lies clear of the other bands, so no split-off energy is given."]}, "run_times": {"this_property": ["r²SCAN+SOC single point with band energies (16 atoms, 24 k-points, with a search for the band edges over many further k-points): 19 s on 16 vCPUs (Intel Xeon)."]}}